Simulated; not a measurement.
{"formula": "Na4CoO4", "space_group": "P-1", "property": "surface energy and band edges", "of": {"face": "(1 1 0)", "termination": "Na, with O at 0.66 Å beneath it as cut"}, "method": {"name": "r²SCAN+U (U = 2.3 eV on Co) on a slab, with HSE06 for the band edges that are marked so", "program": "dft", "known_error": "Magnets with a gap are untested, and on ten faces of other crystals ionisation energies were on average 0.8 eV too low in r²SCAN and 0.4 eV off in HSE06, and up to 1.7 and 1.1 too low. No slab in those tests had a U."}, "notes": ["The slab was started in the crystal's magnetic order, and no other was tried at the face.", "The moments are sizes, for each element's outermost atoms, however deep those lie. Each is within a sphere whose radius is about 0.4 of its atom's shortest bond, so a change in that bond at the face changes the value by that alone.", "The cut parts a slightly buckled plane of atoms, and a face that ends in the whole plane can have very different values.", "The cut breaks 18.5 Na–O (2.31 to 2.36 Å) bonds per nm², for the two new faces together.", "With a U, the d or f electrons at a face may have several states, and no other was sought.", "The slab is bare and stoichiometric. A learned potential (PET-OMat) chose its cut and starting positions, from which r²SCAN+U relaxed it, with its middle held. A reconstruction may have been missed.", "The remaining notes are on the crystal's structure and ground state.", "In our tests on oxides, the gap in r²SCAN with a U missed measured ones by 0.5 eV on average, and was about as often too wide as too narrow.", "r²SCAN+U can choose the wrong magnetic order, or give one to a crystal that really has none."], "structure": {"cell": {"a": 5.656, "b": 5.673, "c": 8.595, "alpha": 71.4, "beta": 80.84, "gamma": 68.28}, "sites": [["Na", "2i", 0.2318, 0.4789, 0.0698], ["Na", "2i", 0.2488, 0.2382, 0.4863], ["Na", "2i", 0.244, 0.6002, 0.6802], ["Na", "2i", 0.2582, 0.0516, 0.8971], ["Co", "2i", 0.2199, 0.843, 0.2543], ["O", "2i", 0.0223, 0.1664, 0.1386], ["O", "2i", 0.0265, 0.6337, 0.3041], ["O", "2i", 0.3539, 0.8458, 0.4279], ["O", "2i", 0.4757, 0.7061, 0.1174]], "relaxed_in": "r²SCAN+U (U = 2.3 eV on Co)", "starting_structure": "a calculated one from the Open Quantum Materials Database", "slab": {"atoms": 180, "thickness_A": 22.4, "surface_cell": {"a": 9.93, "b": 11.4, "gamma": 107.2}}}, "values": {"surface_energy_J_per_m2": 0.6, "ionisation_energy_eV": 4.21, "electron_affinity_eV": 2.26, "ionisation_energy_hse06_eV": 5.04, "electron_affinity_hse06_eV": 1.79, "gap_at_face_eV": 1.95, "tensile_surface_stress_averaged_over_directions_N_per_m": 0.2, "outer_atoms_move_out_from_slab_middle_A": {"Na": -0.62}, "moment_within_spheres_of_topmost_atoms_μB": {"O": 0.4, "Co": 2.97}, "their_moment_within_spheres_in_the_crystal_μB": {"O": 0.36, "Co": 2.99}}, "ground_state": {"method": "r²SCAN+U", "program": "dft", "energy_above_hull_meV_per_atom": 0, "magnetic_order": "antiferromagnetic"}, "run_times": {"this_property": ["The learned potential PET-OMat, first guess at the structure, which DFT may not use (36 atoms): 8 s on 4 vCPUs (Intel Xeon).", "The learned potential PET-OMat, screening and relaxations of candidate slabs, 6 runs: from 10 s (at most 96 atoms) to 9.3 min (at most 200 atoms, 12 faces) on 16 vCPUs, summing to 20 min.", "r²SCAN+U relaxation in a fixed cell, 8 runs (4 k-points, spin-polarised, cell with vacuum): from 67 s (108 atoms, 4 steps) to 4.8 min (180 atoms, 5 steps) on 16 vCPUs (AMD EPYC), summing to 22 min.", "r²SCAN+U single point, 15 runs (spin-polarised): from 20 s (36 atoms, 24 k-points) to 4.8 min (180 atoms, 6 k-points, cell with vacuum) on 16 vCPUs (AMD EPYC), summing to 27 min.", "r²SCAN+U single point with band energies, 5 runs (spin-polarised): from 16 s (36 atoms, 20 k-points, bands at 1 k-point) to 8.3 min (180 atoms, 6 k-points, bands at 14 k-points, cell with vacuum) on 16 vCPUs (AMD EPYC), summing to 28 min.", "HSE06 single point with band energies (36 atoms, 20 k-points, bands at 2 k-points, spin-polarised): 56 s on 32 vCPUs (AMD EPYC).", "HSE06 single point, 4 runs (108 atoms, 4 k-points, spin-polarised, cell with vacuum): 9.7 to 12 min each on 16 vCPUs (AMD EPYC), summing to 42 min.", "Together these used 38 vCPU-hours.", "These runs were for 4 cuts of its faces together."]}}